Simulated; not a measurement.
{"formula": "SrPtNpO6", "space_group": "P-31c", "property": "orbital make-up of the electronic states", "method": {"name": "r²SCAN, with Löwdin's projections of the states", "program": "our DFT code", "known_error": "In our tests on 61 crystals, our DFT code and VASP agreed within 0.05 eV on a centre and 1 point on a share nine times in ten, but another choice of orbitals often changes a share by 10 to 60% of itself, and typically moves a centre by 0.1 eV, or by 0.3 for an early metal's d and 0.7 for a metal's p."}, "notes": ["Our DFT code projects the states on free atoms' orbitals, made orthogonal by Löwdin's method, and our own script averages over energy, so counts and shares are approximate.", "A shell's centre is the mean energy of the middle 80% of its filled states, over all its element's atoms, and its marks are the means around their 10% and 90% points. Its count includes its share of the bonds, so a formally empty shell has one too.", "What a shell has below the lowest energy that is counted, as in the 2s bands of N, O and F, is left out, so its count can be short.", "Energies are from the valence-band top, and states are counted down to −12 eV. A shell may have gaps between its marks, so its centre is a mean and needn't be a level. Weight in a distant band can pull a mark far out, and the centre too.", "In reality the 5f states of Np are much changed by spin–orbit coupling and by correlation, which are left out, so their figures are only a rough guide.", "The shares of the highest filled and the lowest empty state are means over any states that are degenerate with them. Those within 0.3 eV can differ, since a flatter band nearby can outweigh that state.", "The rest of the states lies in shells that aren't named, such as most elements' outer s, or in no orbital, as between the atoms. Most metals' empty p shells aren't projected on, so their neighbours' counts and shares take in part of that weight.", "The empty d shell of Sr is projected on for the shares, and not for the counts.", "The d shells of Sr and Np are wide enough to take in part of the neighbours' states, so their weight in the filled states can be too high.", "These states are calculated without spin–orbit coupling, which would split Pt 5d.", "The remaining notes are on the crystal's structure and ground state.", "A partly filled 5f shell has several states in r²SCAN, and a calculation can end in one that is up to 0.1 eV per atom above the lowest, with another gap and another ranking of the magnetic orders.", "The ground state's moments on neptunium are the spins alone, without the orbital moments that spin–orbit coupling brings. The real moments on neptunium, and their order, may be quite different, or they may vanish.", "r²SCAN puts the filled 5f levels of neptunium too high and the empty ones too low, so the real gap may be much wider than r²SCAN's, as it was by 1.5 to 2 eV in our tests of three dioxides.", "With spin–orbit coupling a gap in r²SCAN is usually too narrow, so it needn't be nearer the real one than the gap without.", "r²SCAN can choose the wrong magnetic order, or give one to a crystal that really has none."], "caution": "The crystal's structure or ground state is in some doubt; see the notes after the results.", "structure": {"cell": {"a": 5.31, "c": 11.087}, "sites": [["Sr", "2b", 0, 0, 0], ["Pt", "2c", "1/3", "2/3", 0.25], ["Np", "2d", "2/3", "1/3", 0.25], ["O", "12i", 0.0086, 0.3626, 0.1478]], "relaxed_in": "r²SCAN", "starting_structure": "a calculated one from the Alexandria database"}, "values": {"filled_shells": {"Pt 5d": {"electrons_per_atom": 7.5, "centre_eV": -3.94, "lower_mark_eV": -6.0, "upper_mark_eV": -0.5}, "Np 6d": {"electrons_per_atom": 1.6, "centre_eV": -4.27, "lower_mark_eV": -6.0, "upper_mark_eV": -1.9}, "Np 5f": {"electrons_per_atom": 3.6, "centre_eV": -1.7, "lower_mark_eV": -3.9, "upper_mark_eV": -0.2}, "O 2p": {"electrons_per_atom": 4.7, "centre_eV": -3.08, "lower_mark_eV": -5.7, "upper_mark_eV": -0.9}}, "shares_within_0.3_eV_of_the_valence_band_top_percent": {"Np 5f": 47, "O 2p": 33, "Pt 5d": 17, "Sr 4d": 1, "the rest": 2}, "shares_within_0.3_eV_of_the_conduction_band_bottom_percent": {"Np 5f": 75, "O 2p": 14, "Pt 5d": 8, "Sr 4d": 1, "the rest": 2}, "shares_of_the_highest_filled_state_percent": {"O 2p": 63, "Pt 5d": 28, "Np 5f": 4, "the rest": 4}, "shares_of_the_lowest_empty_state_percent": {"Np 5f": 76, "O 2p": 11, "Pt 5d": 9, "Sr 4d": 2, "the rest": 2}, "other_spins_edge_below_the_valence_band_top_eV": 0.03, "other_spins_edge_above_the_conduction_band_bottom_eV": 0.09, "top_and_bottom_have_opposite_spins": true}, "ground_state": {"method": "r²SCAN", "program": "our DFT code", "energy_above_hull_meV_per_atom": 53, "magnetic_order": "ferromagnetic", "kind_of_order_is_decided_in_this_method": false}, "notes_on_the_results": {"notes": ["The remaining notes are on the crystal's structure and ground state.", "The magnetic order is undecided, since the lowest states are too close to rank with confidence."]}, "run_times": {"this_property": ["Our DFT code, r²SCAN single point with density of states, 2 runs (18 atoms, 108 k-points, 720-point k-mesh for the density of states, spin-polarised): 55 to 68 s each on 16 vCPUs (Intel Xeon).", "Of these, the runs added for the analysis of the shells (methods run: r²SCAN) used 15 vCPU-minutes.", "Of these, the runs added for the analysis of the band edges (methods run: r²SCAN) used 18 vCPU-minutes.", "A calculation may also rest on runs that weren't added for it."]}}